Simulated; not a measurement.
{"property": "how strain changes a hop's barrier", "host": "hcp Ti", "formula": "Ti", "defect": "Re on a site of Ti paired with a vacancy of Ti", "symbol": "Re_Ti–v_Ti", "method": "Plane-wave PAW DFT, in a supercell of 96 sites with 4×4×3 k-points, Methfessel–Paxton smearing of 0.2 eV and the defect's own symmetry, at 0 K and without vibrations, dispersion or spin–orbit coupling. The starts are the lowest form and the highest saddle of the lowest path for long-range travel that a search with elastic bands had found in r²SCAN, without strain and with an older build. That path keeps the vacancy within 4.2 Å of the guest. PBEsol relaxed the atoms to 0.005 eV/Å without strain, and to 0.01 at each strain of the series. The saddle, to twice those forces, came from a minimum-mode search on 2×2×2 k-points that tested its curvature and order once but not its ends, and was mostly followed by relaxations across that mode and our own Newton steps along it. r²SCAN and RPBE each moved the atoms again, without strain. Each method has its own lattice and elastic constants, and its cutoff's middle is 390 eV in PBEsol, 450 eV in r²SCAN and 390 eV in RPBE. Each relaxed cell was searched for lower electronic states of that symmetry. A strained one starts from the unstrained structure and magnetic order, so another form may come lower under strain. Dipoles come from the stress less the perfect supercell's, averaged over the defect's own symmetry.", "known_error": "This kind missed its check against measurements. The main methods missed five measured migration volumes, all small and four of them in metals, by 93% of their mean size on average, and one in its sign. PBEsol came within 15% on average of ten activation volumes of diffusion in Cu, Ag, Au and Al, but those are mostly the vacancy's formation. Five interstitials' anisotropies at rest in bcc metals came within 4% on average, though four were measured only as one range. No compound or saddle's anisotropy was checked. The k-mesh suits the barrier and the migration volume, in which its error mostly cancels, but is coarse for each state's own relaxation volume and dipole. ", "definitions": "Strain and stress are positive in tension. The conventional cell's a lies along x and its b in the plane of x and y, and tensors are listed as xx, yy, zz, yz, xz and xy. The elastic dipole is minus the formation energy's slope in the strain, with the atoms' chemical potentials fixed. The relaxation volume is that energy's slope in the pressure, where 1 Å³ is 6.24 meV/GPa. It's the crystal's change of volume at a fixed number of sites. An atom's listed neighbours are only its nearest, and may leave out bonds that are over about a tenth longer. So these volumes and the series leave out the new site that a vacancy's atom may take elsewhere, which its formation volume and enthalpy would include. The barrier is the saddle's energy over the lowest form's, which needn't lie beside it, and leaves out the defect's formation. The migration dipole is the saddle's less the mean over the lowest form's orientations, and a positive migration volume means that pressure raises the barrier. Under biaxial strain the crystal is a film on the named plane with a free face, and under uniaxial stress a bar along the named direction with free sides, both by linear elasticity. Slopes are for the printed orientation under each equivalent plane or direction. The series takes at each sign the one that lowers the energy most, as if the defect could turn, and does so for the form and the saddle separately, so it gives the easiest copy of this hop, which needn't be enough for long-range travel. The barrier's slopes hold only while a strain splits the lowest form's orientations by less than kT.", "notes": ["In this host the slopes under biaxial strain or uniaxial stress may depend on the k-mesh. In three of eight repeats on a finer k-mesh in non-cubic metals, a single defect's slope under biaxial strain or uniaxial stress moved by 12 to 17%, while its volume held.", "Another form lay within 0.15 eV of the lowest, and could fall below it under strain.", "Another path's top lay within 0.15 eV of this saddle, and could come lower under strain.", "Without strain, one such path runs only within one plane, or any equivalent one, and the search found none as low that spreads further."], "host_crystal": {"space_group": "P6_3/mmc", "a_b_c_Å": {"PBEsol": [2.901, 2.901, 4.589], "r²SCAN": [2.935, 2.935, 4.637], "RPBE": [2.967, 2.967, 4.695]}, "volume_per_atom_Å3": {"PBEsol": 16.72, "r²SCAN": 17.3, "RPBE": 17.89}, "bulk_modulus_GPa": {"PBEsol": 120, "r²SCAN": 118, "RPBE": 106}, "elastic_constants_in_PBEsol_GPa": {"C11": 178, "C12": 95, "C13": 82, "C33": 201, "C44": 41, "C66": 41}}, "lowest_form": {"structure_in_PBEsol": {"point_group_within_0.04_Å": "m", "in_words": "One Re has 6 Ti at 2.61 to 2.69 Å and 2 Ti at 2.88 Å, and lies 0.44 Å from a site of Ti, which in the perfect crystal has 12 neighbours at a mean 2.87 Å. A site of Ti, which in the perfect crystal has 12 neighbours at a mean 2.87 Å, is empty, with 2 Ti at 2.53 Å, 7 Ti at 2.75 to 2.88 Å, 2 Ti at 3.04 Å and 1 Re at 3.11 Å from its middle. The host's other largest moves are Ti by 0.47 Å and Ti by 0.47 Å.", "nearest_atoms_Å": ["Re -0.91 0.53 -1.14", "Ti 0.62 -1.91 -0.96", "Ti 1.96 0.42 -0.96", "Ti -2.00 2.90 -1.14", "Ti -3.51 0.28 -1.14", "Ti -0.34 1.91 1.02", "Ti -1.83 -0.66 1.02", "Ti -0.48 1.95 -3.38", "Ti -1.93 -0.56 -3.38", "Ti 0.89 -2.17 3.36", "Ti 2.33 0.32 3.36", "Ti 2.35 -2.98 1.12", "Ti 3.76 -0.54 1.12", "Ti -0.57 0.33 3.46", "Ti -0.61 -3.15 1.17", "Ti 2.42 2.11 1.17"]}, "elastic_dipole_eV": {"PBEsol": [-11.9, -2.3, -11.6, 0.0, 0.1, 8.3], "r²SCAN": [-11.7, -1.9, -12.2, -0.3, 0.5, 8.5], "RPBE": [-10.6, -2.0, -10.7, -0.3, 0.6, 7.4]}, "relaxation_volume_Å3": {"PBEsol": -11.4, "r²SCAN": -11.8, "RPBE": -11.7}}, "saddle": {"structure_in_PBEsol": {"point_group_within_0.04_Å": "m", "in_words": "One Re has 1 Ti at 2.40 Å and 5 Ti at 2.70 to 2.81 Å, and lies 1.06 Å from a site of Ti, which in the perfect crystal has 12 neighbours at a mean 2.87 Å. A site of Ti, which in the perfect crystal has 12 neighbours at a mean 2.87 Å, is empty, with 1 Re at 1.97 Å, 10 Ti at 2.75 to 2.93 Å and 1 Ti at 3.12 Å from its middle.", "nearest_atoms_Å": ["Re 0.31 -0.93 0.00", "Ti -1.95 -1.73 0.00", "Ti -0.26 -2.38 2.21", "Ti -0.26 -2.38 -2.21", "Ti 1.18 0.14 2.33", "Ti 1.18 0.14 -2.33", "Ti -1.72 0.08 2.21", "Ti -1.72 0.08 -2.21", "Ti -0.32 2.56 2.22", "Ti -0.32 2.56 -2.22", "Ti 2.51 0.82 0.00", "Ti 1.16 3.36 0.00", "Ti -3.17 0.99 0.00", "Ti -1.82 3.45 0.00"]}, "elastic_dipole_eV": {"PBEsol": [-5.8, -9.4, -12.3, 0.0, 0.0, 4.1], "r²SCAN": [-5.4, -9.1, -13.1, 0.0, 0.0, 3.9], "RPBE": [-4.5, -8.5, -11.6, 0.0, 0.0, 3.6]}, "relaxation_volume_Å3": {"PBEsol": -12.2, "r²SCAN": -12.6, "RPBE": -12.4}}, "hop": {"largest_moves_between_its_ends": "Re by (-1.5, 0.8, 0.0) Å", "barrier_eV": {"PBEsol": 0.76, "r²SCAN": 0.82, "RPBE": 0.75}, "migration_dipole_eV": {"PBEsol": [1.3, -2.3, -0.7, 0.0, 0.0, 4.1], "r²SCAN": [1.4, -2.4, -0.8, 0.0, 0.0, 3.9], "RPBE": [1.8, -2.2, -0.9, 0.0, 0.0, 3.6]}, "migration_volume_Å3": {"PBEsol": -0.7, "r²SCAN": -0.8, "RPBE": -0.7}, "slopes_of_the_barrier": {"meV_per_%_of_biaxial_strain": {"(0 0 1)": {"PBEsol": 4, "r²SCAN": 3, "RPBE": -3}}, "meV_per_%_of_strain_under_uniaxial_stress": {"[1 0 0]": {"PBEsol": -25, "r²SCAN": -25, "RPBE": -29}, "[1 1 0]": {"PBEsol": -37, "r²SCAN": -33, "RPBE": -30}, "[0 1 0]": {"PBEsol": 65, "r²SCAN": 61, "RPBE": 56}}}, "classical_rates_with_an_assumed_prefactor_of_1e13_per_s": {"at_400_°C": {"log10_of_hops_per_s": {"PBEsol": 7.3, "r²SCAN": 6.9, "RPBE": 7.4}, "factor_at_1_GPa_of_pressure": {"PBEsol": 1.1, "r²SCAN": 1.1, "RPBE": 1.1}, "range_of_the_methods_in_decades": 0.5}}}, "agreement_of_the_methods": "Each of the defect's volumes and slopes has 3 methods. Of the 6 that aren't close to zero, they agree on every sign, and their range is a median 14% of the largest size. With PBEsol on 6×6×4 k-points, the migration volume is -0.7 Å³ against -0.7, which differs by 0% of the host's volume per atom. Its dipole's components change by up to 0.1 eV and its principal values by 0.1, of at most 5.0. The barrier there is 0.76 eV again.", "series_in_PBEsol": {"hydrostatic_pressure": {"volume_change_%": [-1.5, 0.0, 1.5], "pressure_GPa": [1.85, 0.0, -1.74], "lowest_form": {"mean_distance_from_Re_to_its_8_nearest_Ti_Å": [2.693, 2.703, 2.713], "mean_distance_from_an_empty_site_of_Ti_to_its_neighbours_Å": [2.799, 2.819, 2.838]}, "saddle": {"mean_distance_from_Re_to_its_1_nearest_Ti_Å": [2.4, 2.402, 2.403], "mean_distance_from_an_empty_site_of_Ti_to_its_neighbours_Å": [2.759, 2.775, 2.792]}, "barrier_eV": [0.755, 0.764, 0.772]}, "biaxial_strain_on_(0 0 1)": {"strain_%": [-2.0, -1.0, 0.0, 1.0, 2.0], "stress_GPa": [-4.26, -2.1, 0.0, 2.02, 3.93], "volume_change_per_unit_strain": 1.18, "lowest_form": {"mean_distance_from_Re_to_its_8_nearest_Ti_Å": [2.69, 2.697, 2.703, 2.708, 2.713], "mean_distance_from_an_empty_site_of_Ti_to_its_neighbours_Å": [2.793, 2.806, 2.819, 2.829, 2.839]}, "saddle": {"mean_distance_from_Re_to_its_1_nearest_Ti_Å": [2.375, 2.385, 2.402, 2.418, 2.439], "mean_distance_from_an_empty_site_of_Ti_to_its_neighbours_Å": [2.755, 2.765, 2.775, 2.785, 2.794]}, "barrier_eV": [0.745, 0.756, 0.764, 0.764, 0.754]}, "uniaxial_stress_along_[1 0 0]_unless_another_is_named": {"strain_%": [-1.0, 0.0, 1.0], "stress_GPa": [-1.24, 0.0, 1.11], "volume_change_per_unit_strain": 0.34, "lowest_form": {"direction": ["[1 0 0]", null, "[1 1 0]"], "mean_distance_from_Re_to_its_8_nearest_Ti_Å": [2.693, 2.703, 2.695], "mean_distance_from_an_empty_site_of_Ti_to_its_neighbours_Å": [2.811, 2.819, 2.819]}, "saddle": {"direction": ["[0 1 0]", null, "[1 1 0]"], "mean_distance_from_Re_to_its_1_nearest_Ti_Å": [2.42, 2.402, 2.411], "mean_distance_from_an_empty_site_of_Ti_to_its_neighbours_Å": [2.773, 2.775, 2.776]}, "barrier_eV": [0.778, 0.764, 0.859]}}, "run_times": ["PBEsol relaxation and search for lower states of the perfect supercell, in the DFT code, 2 runs (96 atoms): 50 to 93 s each on 32 vCPUs (AMD EPYC).", "PBEsol relaxation and search for lower states, in the DFT code, 2 runs (95 atoms): 689 to 2,034 s each on 32 vCPUs (Intel Xeon).", "PBEsol relaxations and searches for lower states under strain of the perfect supercell, in the DFT code, 5 runs (96 atoms): 106 to 193 s each on 32 vCPUs (AMD EPYC).", "PBEsol relaxations and searches for lower states under strain, in the DFT code, 3 runs (95 atoms): 1,284 to 4,369 s each on 32 vCPUs (AMD EPYC 9755, Intel Xeon).", "PBEsol saddle search, in the DFT code (95 atoms): 656 s on 32 vCPUs (Intel Xeon).", "PBEsol saddle search and search for lower states, in the DFT code, 2 runs (95 atoms): 577 to 2,806 s each on 32 vCPUs (AMD EPYC, Intel Xeon).", "PBEsol saddle searches and searches for lower states under strain, in the DFT code, 3 runs (95 atoms): 1,787 to 3,335 s each on 32 vCPUs (Intel Xeon).", "r²SCAN relaxation and search for lower states of the perfect supercell, in the DFT code (96 atoms): 77 s on 32 vCPUs (AMD EPYC).", "r²SCAN relaxation and search for lower states, in the DFT code (95 atoms): 2,515 s on 32 vCPUs (AMD EPYC).", "r²SCAN saddle search and search for lower states, in the DFT code (95 atoms): 1,390 s on 32 vCPUs (AMD EPYC).", "RPBE relaxation and search for lower states of the perfect supercell, in the DFT code (96 atoms): 51 s on 32 vCPUs (AMD EPYC).", "RPBE relaxation and search for lower states, in the DFT code (95 atoms): 1,016 s on 32 vCPUs (AMD EPYC).", "RPBE saddle search and search for lower states, in the DFT code (95 atoms): 3,170 s on 32 vCPUs (Intel Xeon)."]}